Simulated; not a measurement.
{"reaction": "TiCp2Cl2 + SiH4 → TiCp2HCl + SiH3Cl", "what": "Exchange of Cl in dichlorobis(cyclopentadienyl)titanium with SiH4, giving the hydride and SiH3–Cl, in the gas", "ligands": {"Cp": "cyclopentadienyl"}, "about": "Each species is calculated as one uncharged molecule in vacuum, in its lowest form found, whatever its form in a real solid, liquid or vapour. Molecules are chosen to fill series, and some have never been made.", "series": ["Exchange of Cl in TiCp2Cl2 with a co-reactant, in the gas"], "method": {"program": "The DFT code, in Gaussian basis sets, with all electrons and scalar relativity (X2C).", "structures": "Shapes, conformers and spins were searched with the learned potential OrbMol-v2. The lowest few of each spin were then relaxed in PBE0-D3(BJ), which also gave the harmonic vibrations. That used x2c-TZVPPall on C and H, and the energies' basis on other atoms.", "energies": "Single points on those structures, each with a search for lower electronic states, in x2c-TZVPPall (quadruple zeta from K on) with added diffuse functions, and with no counterpoise correction. Open shells are unrestricted, and so is a singlet where that lowers it. Each species has the spin that is lowest in ωB97M-V, which is the main method. ωB97M(2) is a double hybrid.", "CCSD(T)": "On restricted Hartree–Fock orbitals, in x2c-TZVPPall, plus MP2's change on going to x2c-QZVPPall with added diffuse functions. Hf to Hg instead have cc-pwCVTZ-PP and cc-pwCVQZ-PP, with core potentials. The valence is correlated, with any shells just under it, and the rest is frozen. It isn't extrapolated to a complete basis.", "thermal_terms": "An ideal gas at 1 bar, of rigid rotors with PBE0-D3(BJ)'s unscaled harmonic vibrations. The entropy of modes under about 100 cm⁻¹ is damped by Grimme's formula. Only one conformer counts, so entropies and free energies of floppy molecules are rough. All the methods share these terms, and the spin–orbit shift.", "charges_and_bond_orders": "Intrinsic charges and spin populations come from the DFT code's own form of intrinsic atomic orbitals, and bond orders are Wiberg–Mayer indices in similar orbitals.", "spin_orbit_coupling": "Only degenerate radicals' first-order lowering is counted, from their PBE0 orbitals, or for a free atom from the DFT code's built-in PBE atom."}, "check_against_measurements": "This reaction counts as unchecked, as the check had too few cases like it. On 30 measured exchange enthalpies (nearly all the mean, per ligand, of replacing all of a centre's halides, methyls or hydrides with HF or water), ωB97M-V is off by a mean of 5 kJ/mol (11%), and passes the marks that were set beforehand.", "check_of_the_search": "Of 139 random reactions that were searched again, with 2.5 times the effort and other random starts, 0 of 263 species and 2 of 32 saddles came out over 4 kJ/mol lower. The largest fall in a barrier was 41 kJ/mol (13%). The reaction enthalpies moved by a mean of 0.1 kJ/mol (0.04%). That leaves out 1 whose repeat hadn't ended.", "products_less_reactants": {"enthalpy_at_298_K_kJ_per_mol": {"ωB97M-V": 22.1, "PBE0-D3(BJ)": 29.5, "r²SCAN-D4": 37.9, "ωB97M(2)": 38.9, "CCSD(T)": 33.3}, "agreement": "The 5 values agree on its sign. They span 17 kJ/mol, or 76% of ωB97M-V's.", "its_parts_kJ_per_mol": {"ωB97M-V electronic energy": 23.3, "spin–orbit shift": 0.0, "PBE0-D3(BJ) zero-point energy": 1.5, "heating to 298 K": -2.7}, "PBE0-D3(BJ)_entropy_at_298_K_J_per_mol_K": 25, "ωB97M-V_Gibbs_energy_at_1_bar_kJ_per_mol": {"298 K": 15, "500 K": 10, "700 K": 5}, "D3(BJ)_dispersion's_part_of_PBE0's_value_kJ_per_mol": 7.8}, "barrier": {"path": "One step, in the reactant's spin, in which one molecule of silane passes a hydrogen to the centre and takes the ligand, through a four-membered ring. No other mechanism was searched, and one may be faster.", "search": "It's the lowest found in 32 tries with the learned potential OrbMol-v2, refined in PBE0-D3(BJ). It was followed downhill to both sides in PBE0-D3(BJ) too.", "check_against_measurements": "This kind of step is unchecked, as the check had no such case. A check on 9 measured activation energies (of β-hydride elimination from alkyls of B, Al and Ga, and of the decay of SiH4, Si2H6 and GeH4) missed its marks, as only 5 gave a saddle in PBE0. With ωB97M-V added for such saddles, 9 of the same cases give one, and ωB97M-V is off by a mean of 10 kJ/mol (6.3%), and most on Si2H6, whose saddle lies under its products. Its changes between like molecules are 83% off, and too few are clear for a verdict.", "from_the_separate_reactants_to_the_saddle_without_tunnelling": {"enthalpy_at_298_K_kJ_per_mol": {"ωB97M-V": 116.9, "PBE0-D3(BJ)": 109.4, "r²SCAN-D4": 115.9, "ωB97M(2)": 121.8, "CCSD(T)": 120.8}, "agreement": "The 5 values agree on its sign. They span 12 kJ/mol, or 11% of ωB97M-V's.", "its_parts_kJ_per_mol": {"ωB97M-V electronic energy": 114.0, "spin–orbit shift": 0.0, "PBE0-D3(BJ) zero-point energy": 5.6, "heating to 298 K": -2.8}, "PBE0-D3(BJ)_entropy_at_298_K_J_per_mol_K": -140, "ωB97M-V_Gibbs_energy_at_1_bar_kJ_per_mol": {"298 K": 159, "500 K": 188, "700 K": 218}, "D3(BJ)_dispersion's_part_of_PBE0's_value_kJ_per_mol": -20.1}, "saddle_in_PBE0-D3(BJ)": {"imaginary_wavenumber_cm⁻¹": 126, "breaking": [{"bond": "Si–H", "length_Å": 1.556, "order": 0.61}, {"bond": "Ti–Cl", "length_Å": 3.259, "order": 0.18}], "forming": [{"bond": "Ti–H", "length_Å": 1.823, "order": 0.27}, {"bond": "Cl–Si", "length_Å": 2.491, "order": 0.31}], "moving_hydrogen's_intrinsic_charge_e": -0.21, "centre's_intrinsic_charge_e": 1.21, "atoms_Å": "Ti 0.000 0.000 0.000; C -0.826 -0.423 -2.187; C -1.582 0.621 -1.636; C -2.274 0.117 -0.511; C -1.957 -1.249 -0.390; C -1.041 -1.580 -1.407; H -0.142 -0.343 -3.015; H -1.605 1.647 -1.967; H -2.912 0.696 0.135; H -2.351 -1.925 0.351; H -0.562 -2.535 -1.551; C 1.560 0.133 1.789; C 0.463 0.943 2.128; C -0.678 0.123 2.224; C -0.267 -1.213 1.993; C 1.110 -1.203 1.715; H 2.560 0.473 1.576; H 0.464 2.015 2.230; H -1.676 0.465 2.440; H -0.890 -2.090 2.037; H 1.709 -2.055 1.443; Cl 1.913 -0.733 -1.108; Cl -1.244 2.976 0.467; Si 1.019 3.060 -0.570; H 0.700 1.540 -0.679; H 2.348 2.743 -1.212; H 1.434 3.626 0.730; H 0.366 3.917 -1.581"}}, "rates": {"method": "Transition-state theory for this one path, with no tunnelling or recrossing, for a free precursor molecule in 100 Pa of the co-reactant. It's capped where the step or its reverse would outrun the collisions of hard spheres 5 Å across. It's the forward rate alone, in the high-pressure limit, so a small molecule at a reactor's pressure can be far slower, and a surface far faster. The rates aren't checked against measurements, and an error of 10 kJ/mol changes one 8-fold at 300 °C. The methods share their entropies, whose error can be tenfold too, and isn't in the spread.", "200 °C": {"log10_of_the_rate_per_s": {"ωB97M-V": -10.4, "PBE0-D3(BJ)": -9.5, "r²SCAN-D4": -10.2, "ωB97M(2)": -10.9, "CCSD(T)": -10.8}, "spread_across_methods_in_powers_of_ten": 1.4, "in_ωB97M-V": {"set_by": "the saddle", "ΔH_kJ_per_mol": 118, "log10_of_the_prefactor_of_exp(−ΔH/RT)_per_s": 2.6}}, "300 °C": {"log10_of_the_rate_per_s": {"ωB97M-V": -8.1, "PBE0-D3(BJ)": -7.4, "r²SCAN-D4": -8.0, "ωB97M(2)": -8.5, "CCSD(T)": -8.4}, "spread_across_methods_in_powers_of_ten": 1.1, "in_ωB97M-V": {"set_by": "the saddle", "ΔH_kJ_per_mol": 118, "log10_of_the_prefactor_of_exp(−ΔH/RT)_per_s": 2.7}}, "400 °C": {"log10_of_the_rate_per_s": {"ωB97M-V": -6.4, "PBE0-D3(BJ)": -5.9, "r²SCAN-D4": -6.4, "ωB97M(2)": -6.8, "CCSD(T)": -6.7}, "spread_across_methods_in_powers_of_ten": 1.0, "in_ωB97M-V": {"set_by": "the saddle", "ΔH_kJ_per_mol": 119, "log10_of_the_prefactor_of_exp(−ΔH/RT)_per_s": 2.8}}}, "species": [{"species": "TiCp2Cl2", "name": "dichlorobis(cyclopentadienyl)titanium", "formula": "C10H10Cl2Ti", "spin": "singlet", "starts_relaxed": {"by the learned potential": 32, "by DFT, until clearly higher": 1}, "in_PBE0-D3(BJ)": {"bonds_to_the_centre": [{"ligand": "Cp", "count": 2, "binds": "by 5 of its 5 possible donor atoms", "distances_Å": {"Ti–C": [2.354, 2.368, 2.379, 2.396, 2.403]}, "sum_of_those_bonds'_orders": 1.38, "ligand's_intrinsic_charge_e": -0.15}, {"ligand": "Cl", "count": 2, "distances_Å": {"Ti–Cl": 2.319}, "bond_order": 0.79, "relaxed_force_constant_N_per_m": 143, "ligand's_intrinsic_charge_e": -0.45}], "angles_degrees": {"Cl–Ti–Cl": [97], "Cl–Ti–Cp": [105, 107], "Cp–Ti–Cp": [131]}, "centre's_charge_e": {"intrinsic": 1.2, "Bader": 1.88}, "dipole_moment_D": 4.92, "highest_filled_level_eV": -6.71, "orbital_gap_eV": 4.3, "zero_point_energy_kJ_per_mol": 457.0, "entropy_at_298_K_J_per_mol_K": 453, "strongest_harmonic_infrared_bands_[cm⁻¹,km/mol]": [[248, 27], [384, 36], [408, 32], [422, 32], [844, 282]], "atoms_Å": "Ti 0.000 0.000 0.000; C -0.469 -0.637 -2.269; C -1.207 0.523 -2.002; C -2.151 0.219 -0.993; C -1.984 -1.125 -0.635; C -0.917 -1.653 -1.403; H 0.352 -0.717 -2.960; H -1.046 1.493 -2.441; H -2.842 0.915 -0.547; H -2.556 -1.659 0.106; H -0.532 -2.659 -1.358; C 1.423 -0.187 1.918; C 0.164 0.208 2.388; C -0.761 -0.807 2.076; C -0.048 -1.864 1.458; C 1.293 -1.474 1.348; H 2.321 0.408 1.931; H -0.072 1.157 2.837; H -1.816 -0.789 2.298; H -0.467 -2.797 1.118; H 2.081 -2.033 0.870; Cl 2.060 0.220 -1.041; Cl -0.360 2.263 0.356"}}, {"species": "SiH4", "name": "silane", "formula": "H4Si", "smiles": "[SiH4]", "spin": "singlet"}, {"species": "TiCp2HCl", "name": "chlorobis(cyclopentadienyl)hydridotitanium", "formula": "C10H11ClTi", "spin": "singlet", "starts_relaxed": {"by the learned potential": 32, "by DFT, until clearly higher": 1}, "in_PBE0-D3(BJ)": {"bonds_to_the_centre": [{"ligand": "Cp", "count": 1, "binds": "by 5 of its 5 possible donor atoms", "distances_Å": {"Ti–C": [2.345, 2.351, 2.358, 2.359, 2.362]}, "sum_of_those_bonds'_orders": 1.32, "ligand's_intrinsic_charge_e": -0.22}, {"ligand": "Cp", "count": 1, "binds": "by 5 of its 5 possible donor atoms", "distances_Å": {"Ti–C": [2.332, 2.35, 2.365, 2.378, 2.38]}, "sum_of_those_bonds'_orders": 1.3, "ligand's_intrinsic_charge_e": -0.22}, {"ligand": "H", "count": 1, "distances_Å": {"Ti–H": 1.664}, "bond_order": 0.8, "relaxed_force_constant_N_per_m": 178, "ligand's_intrinsic_charge_e": -0.17}, {"ligand": "Cl", "count": 1, "distances_Å": {"Ti–Cl": 2.296}, "bond_order": 0.8, "relaxed_force_constant_N_per_m": 160, "ligand's_intrinsic_charge_e": -0.47}], "angles_degrees": {"Cl–Ti–Cp": [110], "Cl–Ti–H": [95], "Cp–Ti–Cp": [136], "Cp–Ti–H": [98]}, "centre's_charge_e": {"intrinsic": 1.07, "Bader": 1.78}, "dipole_moment_D": 3.58, "highest_filled_level_eV": -6.6, "orbital_gap_eV": 4.76, "zero_point_energy_kJ_per_mol": 471.4, "entropy_at_298_K_J_per_mol_K": 432, "strongest_harmonic_infrared_bands_[cm⁻¹,km/mol]": [[817, 122], [841, 116], [854, 29], [1045, 30], [1768, 81]], "atoms_Å": "Ti 0.000 0.000 0.000; C -1.055 0.619 -2.015; C -2.063 0.494 -1.038; C -2.108 -0.851 -0.629; C -1.121 -1.556 -1.349; C -0.470 -0.646 -2.211; H -0.744 1.539 -2.482; H -2.662 1.299 -0.643; H -2.770 -1.266 0.113; H -0.894 -2.606 -1.259; H 0.315 -0.883 -2.910; C 0.419 0.189 2.333; C -0.613 -0.748 2.122; C -0.053 -1.856 1.441; C 1.300 -1.576 1.190; C 1.589 -0.307 1.744; H 0.309 1.158 2.791; H -1.633 -0.656 2.461; H -0.581 -2.749 1.151; H 1.999 -2.214 0.674; H 2.530 0.214 1.668; H 1.363 -0.388 -0.871; Cl 0.450 2.250 0.077"}}, {"species": "SiH3Cl", "name": "chlorosilane", "formula": "H3ClSi", "spin": "singlet", "starts_relaxed": {"by the learned potential": 16, "by DFT, until clearly higher": 3}, "in_PBE0-D3(BJ)": {"bonds_to_the_centre": [{"ligand": "H", "count": 3, "distances_Å": {"Si–H": 1.48}, "bond_order": 0.94, "relaxed_force_constant_N_per_m": 290, "ligand's_intrinsic_charge_e": -0.12}, {"ligand": "Cl", "count": 1, "distances_Å": {"Si–Cl": 2.055}, "bond_order": 0.91, "relaxed_force_constant_N_per_m": 284, "ligand's_intrinsic_charge_e": -0.34}], "angles_degrees": {"Cl–Si–H": [108], "H–Si–H": [110]}, "centre's_charge_e": {"intrinsic": 0.7, "Bader": 2.76}, "dipole_moment_D": 1.29, "highest_filled_level_eV": -9.04, "orbital_gap_eV": 8.58, "zero_point_energy_kJ_per_mol": 68.4, "entropy_at_298_K_J_per_mol_K": 251, "strongest_harmonic_infrared_bands_[cm⁻¹,km/mol]": [[548, 68], [654, 44], [940, 341], [2242, 52], [2255, 182]], "atoms_Å": "Si 0.000 0.000 0.000; H 1.077 -0.801 -0.624; H 0.398 1.422 0.091; H -0.330 -0.532 1.341; Cl -1.676 -0.131 -1.182"}}], "run_times": ["search over shapes, conformers and spins, with the learned potential OrbMol-v2, 4 runs (5 to 23 atoms): 10 to 133 s each on 4 vCPUs (AMD EPYC).", "PBE0-D3(BJ) relaxations and vibrations, in the DFT code, 2 runs (23 atoms): 131 to 226 s each on 16 vCPUs (AMD EPYC).", "single points in four functionals, with PBE0's charges and bond orders, in the DFT code, 3 runs (23 to 28 atoms): 111 to 187 s each on 16 vCPUs (AMD EPYC).", "PBE0-D3(BJ) relaxations and vibrations, in the DFT code, 2 runs (5 atoms): 10 to 22 s each on 4 vCPUs (AMD EPYC).", "single points in four functionals, with PBE0's charges and bond orders, in the DFT code, 2 runs (5 atoms): 12 s each on 4 vCPUs (AMD EPYC).", "CCSD(T) in a triple-zeta basis, and MP2 in a quadruple-zeta one, in the DFT code, 3 runs (23 to 28 atoms): 38 to 85 s each on one H200.", "CCSD(T) in a triple-zeta basis, and MP2 in a quadruple-zeta one, in the DFT code, 2 runs (5 atoms): 5 to 6 s each on 4 vCPUs (AMD EPYC).", "search for the saddle point, with the learned potential OrbMol-v2 (28 atoms): 719 s on 4 vCPUs (AMD EPYC).", "PBE0-D3(BJ) saddle search and vibrations, in the DFT code (28 atoms): 813 s on 16 vCPUs (AMD EPYC)."]}